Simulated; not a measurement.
{"formula": "LaTiS3", "space_group": "Pnma", "property": "refractive index and optical absorption", "method": {"name": "r²SCAN by independent particles, moved to HSE06's gap, without excitons, local fields, phonons or spin–orbit coupling", "program": "dft", "known_error": "We have no test on magnets, and in our tests on 54 other crystals with direct gaps over 1.2 eV, it missed the refractive index measured below the gap by 3% on average."}, "notes": ["HSE06 can hold up moments and open a false gap in a compound that is really a metal, as many with one d electron or a mixed valence are.", "The onsets share the error of HSE06's gap. In our tests on 44 magnetic insulators of 3d metals, HSE06 missed the measured gap, mostly an edge of absorption, by 0.7 eV on average, and was usually too wide.", "The remaining notes are on the crystal's structure and ground state.", "r²SCAN can choose the wrong magnetic order, or give one to a crystal that really has none."], "caution": "Some of these results are doubtful; see the notes after them.", "values": {"refractive_index_at_long_wavelengths": 3.35, "electronic_permittivity": 11.3, "refractive_index_at_589_nm": 3.02, "refractive_index_at_589_nm_by_polarisation": {"along a": 3.71, "along b": 1.98, "along c": 3.44}, "birefringence_at_long_wavelengths": 0.6, "birefringence_at_589_nm": 1.963, "abbe_number": null, "onset_of_direct_absorption_at_1_per_μm_eV": 1.38, "onset_above_band_gap_eV": 0.12, "onset_of_direct_absorption_at_10_per_μm_eV": 1.44, "direct_absorption_at_589_nm_per_μm": 22, "efficiency_of_an_ideal_solar_cell_0.5_μm_thick_by_direct_absorption_percent": 30.4}, "structure": {"cell": {"a": 7.988, "b": 3.814, "c": 13.363}, "sites": [["La", "4c", 0.0811, 0.25, 0.1703], ["Ti", "4c", 0.3533, 0.25, 0.9495], ["S", "4c", 0.2014, 0.25, 0.789], ["S", "4c", 0.3347, 0.25, 0.5076], ["S", "4c", 0.4742, 0.25, 0.1131]], "relaxed_in": "r²SCAN", "starting_structure": "a calculated one from the Materials Project"}, "ground_state": {"method": "r²SCAN", "program": "dft", "energy_above_hull_meV_per_atom": 15, "magnetic_order": "antiferromagnetic"}, "notes_on_the_results": {"notes": ["Every transition is moved up by 1.07 eV, which makes the least direct gap 1.26 eV, as in HSE06. That is also its band gap, to within 0.02 eV.", "The transition across r²SCAN's least direct gap is forbidden or nearly so: its Kane energy 2|p|²/m is under 0.01 eV. The first transition at that point whose mean Kane energy is 1 eV or more lies 2.37 eV higher.", "The polarisations' onsets lie close together: their spread, from where one reaches 1 per μm to where all do, is 0.03 eV.", "Up to 8 eV, the mean ε₂, smoothed by 0.1 eV, has peaks of 13 at 1.7 eV, 8.6 at 2.3 eV and 9.2 at 7.2 eV.", "Light of 589 nm lies above the direct gap, so the index there is the real part of a complex one, which we haven't tested and which can change fast with the wavelength. The mean index doesn't rise from 656 nm to 486, where it is 2.96 and 2.18, so it has no Abbe number.", "The mean indices, the absorption, its onsets and the efficiency are from n and k averaged over the three principal polarisations, whose permittivities are the eigenvalues of the complex tensor. The electronic permittivity is the mean of those eigenvalues in the static limit, and so needn't be the mean index squared. At 589 nm the three polarisations have indices of 1.86, 3.44 and 3.76, and coefficients 4πk/λ of 41, 10 and 14 per μm. The principal polarisations aren't all linear here, so their indices differ from those of linear ones, which give the birefringence. The calculated state has less symmetry than the space group, so the principal polarisations aren't those that the space group singles out, and this spectrum is that of one domain. Where the polarisations differ much, a real film or powder can be far from their mean, depending on its grains' size and orientation. Strong transitions at lower photon energies push at least one polarisation's ε₁ near or below zero there. Local fields and those transitions' lifetimes would move and weaken that resonance, so the values at this wavelength are only rough.", "Sunlight (AM1.5G) offers 37.4 mA/cm² above the band gap of 1.25 eV, of which a film 500 nm thick on a mirror, with no reflection at its front, absorbs 34.5. With only the radiative loss of a perfect absorber with that gap, a film's efficiency would be 30.4%. That is as uncertain as the absorption near the edge.", "The shift exceeds the gap that it corrects, so the strength of the absorption near the edge is uncertain. Where that absorption is strong, the index is uncertain too, even at long wavelengths. In a magnet one shift for all transitions is crude, and those within an ion's own shell, which colour many such crystals, are missing. Its magnetic order, with its orbitals, has less symmetry than the given structure, and so adds to any difference between polarisations. Domains, or warmth, would average that part out. r²SCAN misplaces the f levels of La, so the transitions from or to them are unreliable.", "The order of its spins splits polarisations that the given structure makes alike, so the spread of the onsets is unsure, and the birefringence may owe something to that order.", "The remaining notes are on the crystal's structure and ground state.", "In its magnetic order, a distortion shifts atoms by up to 0.10 Å, which is averaged out in the structure that is given.", "Calculated moments can open a gap as narrow as this crystal's in one that is really a metal, as r²SCAN's do in TaSe₂, though a real gap may also be wider."]}, "run_times": {"this_property": ["HSE06 single point with band energies (80 atoms, 4 k-points, bands at 2 k-points, spin-polarised): 3.5 min on 32 vCPUs (AMD EPYC).", "r²SCAN single point with independent-particle optics (80 atoms, 72 k-points, 36-point k-mesh for the optics, 909 bands, k·p interpolation between the k-points, spin-polarised): 15 min on 16 vCPUs (AMD EPYC).", "r²SCAN single point with independent-particle optics (80 atoms, 72 k-points, 1 k-point for the optics, 367 empty bands, spin-polarised): 19 min on 32 vCPUs (AMD EPYC).", "Together these used 16 vCPU-hours."]}}